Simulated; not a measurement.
{"formula": "Zn2SiO4", "space_group": "I-42m", "property": "effective masses", "method": {"name": "r²SCAN without spin–orbit coupling or phonons, as the bare bands' conductivity masses, averaged over each edge's carriers at 300 K", "program": "The DFT code and BoltzTraP2 26.3.1", "known_error": "In our tests against HSE06 with spin–orbit coupling, r²SCAN's mean masses were 8% off for the electrons of 12 semiconductors and 13% off for the holes of nine, which were mostly too light."}, "notes": ["A carrier's mass is the harmonic mean over directions.", "The distance to the next band is the least at one k-point, among the states within 0.1 eV of the edge.", "Coordinates of k are in the reciprocal axes of the conventional cell.", "The remaining notes are on the crystal's structure and ground state.", "The gap in r²SCAN is typically 20 to 30% too narrow, by our tests."], "caution": "The crystal's structure or ground state is in some doubt; see the notes after the results.", "values": {"electron_mass_mₑ": 0.38, "electron_masses_by_direction_mₑ": {"in the ab plane": 0.38, "along c": 0.37}, "electron_density_of_states_mass_mₑ": 0.37, "effective_density_of_conduction_states_at_300_K_per_cm3": 5.7e+18, "conduction_bottom_at": "Γ", "distance_to_the_next_conduction_band_eV": 4.11, "hole_mass_mₑ": 2.0, "hole_masses_by_direction_mₑ": {"in the ab plane": 2.2, "along c": 1.6}, "hole_density_of_states_mass_mₑ": 3.2, "effective_density_of_valence_states_at_300_K_per_cm3": 1.4e+20, "valence_top_at": "zone-boundary point k = (0.5, 0.5, 0)", "distance_to_the_next_valence_band_eV": 0.29}, "structure": {"cell": {"a": 4.727, "c": 7.692}, "sites": [["Zn", "4d", 0, 0.5, 0.25], ["Si", "2a", 0, 0, 0], ["O", "8i", 0.2, 0.2, 0.1215]], "relaxed_in": "r²SCAN", "starting_structure": "a calculated one from the Alexandria database"}, "ground_state": {"method": "r²SCAN", "program": "dft", "energy_above_hull_meV_per_atom": 30, "magnetic_order": "none"}, "notes_on_the_results": {"notes": ["The remaining notes are on the crystal's structure and ground state.", "The crystal lies 30 meV per atom above another structure of this formula, a measured one (COD 9007627) in space group R-3."]}, "run_times": {"this_property": ["r²SCAN single point with band energies, 6 runs (7 atoms, 5×5×5 k-mesh): from 6 s (bands at 24 k-points) to 18 s (bands at 320 k-points) on 4 vCPUs (AMD EPYC), summing to 73 s.", "BoltzTraP2, band interpolation and Boltzmann transport (7 atoms, 3 bands, 403 irreducible k-points): 20 s on 4 vCPUs (Intel Xeon).", "Together these used 6.2 vCPU-minutes."]}}